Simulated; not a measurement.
{"formula": "GdInO3", "space_group": "P6_3cm", "property": "core-level binding energy in X-ray photoemission", "of": {"line": "Gd 3d5/2"}, "method": {"name": "HSE06 without the valence electrons' spin–orbit coupling, with a core electron taken out of one atom in a supercell of 90 atoms, and the valence electrons relaxed (ΔSCF), but with at most seven electrons in that atom's 4f shell", "program": "The DFT code for the core holes, with the earlier builds' PAW data, and the DFT code for the rest", "known_error": "In our tests without moments, this calculation in HSE06 put 15 measured lines of elements past Ti too low by 0.4 to 2.8 eV. From a many-body calculation of the free atom, the DFT code estimates that HSE06 puts this level 5.1 eV (0.43%) too low, which isn't added."}, "notes": ["The hole leaves the supercell charged. The DFT code adds 0.40 eV for its periodic images, with the electrons' permittivity of 4.7 to 4.8 that it gives in PBEsol.", "Counted from the valence band's top, an energy tells as much of that top as of the atom's charge, and a spectrum that is counted from the Fermi level would lie higher.", "A real line of Gd is often split, since a hole can change the filling of the f shell or couple to it, and this gives only one energy for it.", "The sites of Gd are numbered as the structure lists them, and a value without a site is the mean over its atoms.", "The energies are the calculation's own, with no measured line to set their scale. In the supercell, the DFT code's search for a lower state of the electrons was off. Satellites, vibrations and surfaces are left out.", "The remaining notes are on the crystal's structure and ground state.", "The gap of an oxide of Zn, Cd, In or tetravalent Sn in r²SCAN is often half the real one.", "r²SCAN can choose the wrong magnetic order, or give one to a crystal that really has none."], "caution": "The crystal's structure or ground state is in some doubt; see the notes after the results.", "structure": {"cell": {"a": 6.358, "c": 12.344}, "sites": [["Gd", "2a", 0, 0, 0], ["Gd", "4b", "1/3", "2/3", 0.0363], ["In", "6c", 0.3335, 0, 0.2708], ["O", "2a", 0, 0, 0.3], ["O", "4b", "1/3", "2/3", 0.2452], ["O", "6c", 0.3065, 0, 0.101], ["O", "6c", 0.3611, 0, 0.4392]], "relaxed_in": "r²SCAN", "starting_structure": "a measured one from the Crystallography Open Database"}, "values": {"binding_energy_from_the_valence_band_top_eV": 1179.47, "binding_energy_from_the_valence_band_top_by_site_eV": {"Gd1": 1179.42, "Gd2": 1179.5}, "counted_from": "the valence band's top"}, "ground_state": {"method": "r²SCAN", "program": "dft", "energy_above_hull_meV_per_atom": 0, "magnetic_order": "ferrimagnetic", "kind_of_order_is_decided_in_this_method": false}, "notes_on_the_results": {"notes": ["The 4f shell of the atom with the hole is limited to the seven electrons of Gd³⁺, as in the final state of the main line. The hole would otherwise draw in more. The limit also keeps the empty 4f orbitals out of ordinary bonding, which may make the energy a little too high.", "The same calculation in plain r²SCAN gives a mean of 1184.08 eV. Part of that difference is the core's own, and alike in all of the element's crystals.", "The spins were started in the crystal's ferrimagnetic order. The calculated moment on Gd, if it is real, would split the line into a multiplet. The hole's spin is lined up with it in the cheaper way, and only that one energy is given. Whether the hole leaves its atom in the same spin state isn't checked.", "The remaining notes are on the crystal's structure and ground state.", "Learned potentials relaxed some other structures of this formula and put them higher, and DFT didn't calculate them, so one may still be lower.", "The magnetic order is undecided, since the lowest states are too close to rank with confidence.", "The gap depends on the order: in r²SCAN and on the same k-points, another state, with opposed spins and no net moment, has a gap that is 0.12 eV wider."]}, "run_times": {"this_property": ["HSE06 single point (30 atoms, 24 k-points, spin-polarised): 1.7 min on 16 vCPUs (AMD EPYC).", "PBEsol DFPT permittivity and Born charges with their ground state (30 atoms, 75 k-points, 144-point k-mesh for the field's response in a reduced basis, spin-polarised): 8.4 min on 16 vCPUs (AMD EPYC).", "pydefect, image-charge correction: 2 s on 4 vCPUs (AMD EPYC).", "r²SCAN single point (30 atoms, 24 k-points, spin-polarised): 32 s on 4 vCPUs (AMD EPYC).", "HSE06 ΔSCF core-level binding energy from a ground state and a core-hole run, 2 runs (90 atoms, 2×2×2 k-mesh, spin-polarised): 9.8 to 11 min each on 16 vCPUs (Intel Xeon).", "r²SCAN ΔSCF core-level binding energy from a ground state and a core-hole run, 2 runs (90 atoms, 2×2×2 k-mesh, spin-polarised): 57 s to 1.8 min each on 16 vCPUs (Intel Xeon).", "Together these used 9.1 vCPU-hours."]}}